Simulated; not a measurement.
{"formula": "C7H10O6", "space_group": "P2_1", "property": "effective masses", "method": {"name": "r²SCAN+rVV10 without spin–orbit coupling or phonons, as the bare bands' conductivity masses, averaged over each edge's carriers at 300 K", "program": "The DFT code and BoltzTraP2 26.3.1"}, "notes": ["A carrier's mass is the harmonic mean over directions.", "The distance to the next band is the least at one k-point, among the states within 0.1 eV of the edge.", "A density-of-states mass gives the effective density of states at 300 K, and can lie under the conductivity mass where a band isn't parabolic.", "Values are capped at 50 mₑ. A heavier mass is only rough, and the interpolation's noise can make it far too light.", "Coordinates of k are in the reciprocal axes of the conventional cell.", "The remaining notes are on the crystal's structure and ground state.", "In a crystal of molecules, the gap in r²SCAN+rVV10 was typically 35 to 45% narrower than by G₀W₀ in our tests."], "caution": "The crystal's structure or ground state is in some doubt; see the notes after the results.", "structure": {"cell": {"a": 6.515, "b": 5.232, "c": 11.055, "beta": 85.73}, "sites": [["C", "2a", -0.0215, 0, 0.2761], ["C", "2a", 0.1059, 0.3627, 0.8285], ["C", "2a", 0.1364, 0.824, 0.5865], ["C", "2a", 0.233, 0.5224, 0.911], ["C", "2a", 0.3194, 0.9264, 0.5132], ["C", "2a", 0.4385, 0.2097, 0.8028], ["C", "2a", 0.4549, 0.4725, 0.8591], ["H", "2a", 0.0202, 0.7688, 0.1189], ["H", "2a", 0.0503, 0.8632, 0.3343], ["H", "2a", 0.0919, 0.1417, 0.2424], ["H", "2a", 0.1907, 0.7239, 0.9096], ["H", "2a", 0.2789, 0.5214, 0.0857], ["H", "2a", 0.2856, 0.118, 0.4823], ["H", "2a", 0.3497, 0.8013, 0.4347], ["H", "2a", 0.3292, 0.1361, 0.0528], ["H", "2a", 0.4549, 0.9238, 0.5653], ["H", "2a", 0.4924, 0.6081, 0.7849], ["O", "2a", 0.0377, 0.404, 0.4137], ["O", "2a", 0.1885, 0.6239, 0.6553], ["O", "2a", 0.1998, 0.421, 1.0305], ["O", "2a", 0.2441, 0.1565, 0.7827], ["O", "2a", 0.3948, 0.9673, 0.0568], ["O", "2a", 0.4222, 0.5603, 0.221]], "relaxed_in": "r²SCAN+rVV10", "starting_structure": "a measured one from the Crystallography Open Database"}, "values": {"electron_mass_mₑ": 4.5, "electron_masses_by_direction_mₑ": {"along b": 1.9, "along a": 7.4, "normal to the ab plane": "over 50"}, "electron_density_of_states_mass_mₑ": 8.4, "effective_density_of_conduction_states_at_300_K_per_cm3": 6.1e+20, "conduction_bottom_at": "zone-boundary point k = (0, 0.5, 0)", "distance_to_the_next_conduction_band_eV": 0.0, "hole_mass_mₑ": "over 50", "hole_masses_by_direction_mₑ": {"along b": 27, "at 3° from a": "over 50", "at 3° from the normal to the ab plane": "over 50"}, "hole_density_of_states_mass_mₑ": 21, "effective_density_of_valence_states_at_300_K_per_cm3": 2.5e+21, "valence_top_at": "zone-boundary point k = (0.5, 0, 0)", "distance_to_the_next_valence_band_eV": 0.0}, "ground_state": {"method": "r²SCAN+rVV10", "program": "dft", "energy_above_hull_meV_per_atom": 199, "magnetic_order": "none"}, "notes_on_the_results": {"notes": ["Electrons, whose edge lies at the zone-boundary point k = (0, 0.5, 0): 1.88 mₑ along b, 7.37 along a and 5500 normal to the ab plane, with a harmonic mean of 4.48. Their density-of-states mass, with all bands and valleys, is 8.35 mₑ. Two bands meet at the edge, to within 5 meV.", "Holes, whose edge lies at the zone-boundary point k = (0.5, 0, 0): 26.6 mₑ along b, 92 at 3° from a and 380 at 3° from the normal to the ab plane, with a harmonic mean of 59. Their density-of-states mass, with all bands and valleys, is 21.3 mₑ. At the edge's own wavevector, the next band lies 0.12 eV lower. Among the states within 0.1 eV of the edge, that vertical distance falls to zero.", "The remaining notes are on the crystal's structure and ground state.", "The crystal's relaxation moved far from the starting structure.", "Its volume ends 10% smaller and its cell's c ends 16% shorter than in the measured structure from which it began. The calculation leaves out thermal and zero-point expansion."], "on_the_method": {"known_error": "We have no test on crystals of molecules or on bands as narrow as its electrons' and holes', whose masses depend strongly on the functional, and whose real carriers often hop as small polarons."}}, "run_times": {"this_property": ["r²SCAN+rVV10 single point with band energies, 6 runs (46 atoms, 24 k-points): from 9 s (bands at 2 k-points) to 83 s (bands at 320 k-points) on 16 vCPUs (AMD EPYC), summing to 4.9 min.", "BoltzTraP2, band interpolation and Boltzmann transport (46 atoms, 6 bands, 455 irreducible k-points): 5 s on 4 vCPUs (AMD EPYC).", "Together these used 79 vCPU-minutes."]}}